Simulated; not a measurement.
{"fragment": "Ir(acac)3", "formula": "IrC15H21O6", "covered_by": "H*, 10 in the cell, or 5.5 a nm²", "abbreviations": {"acac": "acetylacetonate, C5H7O2"}, "face": "Ir(211)", "about": "Part of a network of reactions for the thermal atomic layer deposition of Ir on itself. The slab was cut from the crystal at rev-vdW-DF2's lattice (a = 3.859 Å), and is 8.5 Å thick, with its lowest 50% of atoms held. It has (111) terraces three atoms wide, between (100) steps. In rev-vdW-DF2's tests of this slab with Cl, CO and an adatom, a finer k-mesh than the energies' moved an energy of adsorption by up to 0.008 eV (0.4%), a wider cell (where the site was the same) by 0.009 eV (0.5%), and more held layers by 0.02 eV (1.2%), where the percentages are of those energies' mean size.", "method": "Plane-wave PAW DFT in our DFT code. rev-vdW-DF2 made the structures and vibrations, from starts that learned potentials proposed, and r²SCAN+rVV10, optB88-vdW and RPBE are single points on those structures. optB88-vdW is close kin to rev-vdW-DF2, so their agreement shows little. RPBE has no dispersion, so it binds large fragments too weakly, to the slab and to each other. A star marks what is adsorbed. Energies are electronic, with no zero-point energy unless they say so. PET-MAD ran with D3 dispersion. The slab is Ir120, with its lowest 60 atoms held, in a cell of 1.82 nm² by 30 Å, with a dipole correction. Its k-mesh is 2×2 shifted for structures and 2×2 shifted for energies, which are extrapolated from a Gaussian smearing of 0.2 eV. Each energy had a search for lower electronic states. rev-vdW-DF2's also tested for a magnet, and the other methods have spin only where it found one. In a bond or a structure the slab's atoms are marked (s) and the layer's (l), and z is from the slab's highest atom under the layer alone. Atoms count as bonded within 1.22 times the sum of their covalent radii plus 0.1 Å, and hollows of different stacking aren't told apart. Wavenumbers are with the slab held still, so by the reduced mass the stretch of a bond to one of its atoms is too low, by up to about half where that atom is much the lighter. The layer is held still too, so the stretch of a heavy atom's bond to one of its light atoms can be several times too low. The layer's copies are spectators, and whatever the equation names is added to them. Every structure has that same count, which stay whole on the slab but are arranged anew, and its energy is taken against the layer alone, as its own search arranged it, which needn't be the lowest way. What is added can squeeze the spectators into the rest of a small cell, which can cost more than on a wide face at this coverage. Only a metal atom that is added, bare or in a complex, may bond to spectators, and not if one of its ligands is their like. Any other bond to one counts as another species, and so as another step. Whether such a layer would form, or last at a process's temperature, isn't tested here.", "the_layer_alone_in_rev-vdW-DF2": {"copies_by_their_bonds": {"H to 2 Ir": 10}}, "known_errors": ["Against 9 binding energies of H, O and small molecules on Ru, Rh and Ir, derived from measurements, the mean absolute error was 0.33 eV (29% of the mean size) in rev-vdW-DF2, 0.49 (43%) in r²SCAN+rVV10, 0.33 (29%) in optB88-vdW and 0.29 (25%) in RPBE. In rev-vdW-DF2, all of them were too strong. RPBE's error is mostly that of NH₃ and two alkanes, which it binds too weakly or not at all. In rev-vdW-DF2, 7 differences between them of over 0.2 eV (0.61 on average) were 25% off, and 100% had the right sign. So rev-vdW-DF2 missed our pass mark (0.2 eV and 25%, with differences under 50% off and 85% right in sign). Trends between faces are barely tested. No measured case had a halogen, a precursor or a large ligand, or was on Mo or a compound.", "In all 26 whole reactions that were checked against tabulated enthalpies (of metal halides, carbonyls and RuO₄), all four methods put the way from the gaseous precursor to the film too far uphill, by a mean 1.6 to 1.9 eV a molecule (47% to 57% of the mean size). Their spread doesn't show this error, and how it's shared among the steps is unknown.", "That check is of clean faces. Among spectators only two values were checked, water's binding among O on Ru and CO's barrier to burning among O on Rh (with 0.44 of a layer, against the measured 0.5), and the mean absolute error was 0.18 eV (20% of the mean size) in rev-vdW-DF2, 0.33 (37%) in r²SCAN+rVV10, 0.18 (21%) in optB88-vdW and 0.27 (30%) in RPBE. These are too few for a pass.", "A lower arrangement may exist. A fragment that is no step's reactant has seldom had such a start.", "Of 161 random states and tops on covered faces, a search twice as long from another seed found one lower by over 0.1 eV for 29 (18%), by 1.12 eV at most, and only a higher one for 25. It found one for 1 of the 2 that had none.", "In 14 random cases with no spin in the narrower cells, VASP's r²SCAN+rVV10 gave the saddles' heights over their two ends within 0.008 eV of this program's on average (1.0% of their mean size), and 0.04 eV at worst."], "search": "The learned potential PET-MAD relaxed 56 starts, and then 48 changes to the lowest. The starts brought the free molecule down onto the layer or into a hole in it, or took its poses from the clean face, so a lower form may lie behind a barrier. Another learned potential relaxed the lowest again. DFT relaxed 5 of the proposed structures.", "reaction": "Ir(acac)3(g) → Ir(acac)3*", "its_energy_eV": {"covered": {"rev-vdW-DF2": -1.95, "r²SCAN+rVV10": -2.72, "optB88-vdW": -2.01, "RPBE": 1.12, "range": "3.84 eV, 197% of their mean size (0.77 eV without RPBE)", "signs": "differ, but only by RPBE's"}, "clean": {"rev-vdW-DF2": -3.22, "r²SCAN+rVV10": -3.99, "optB88-vdW": -3.32, "RPBE": -0.34}}, "rise_from_the_clean_face_eV": {"rev-vdW-DF2": 1.28, "r²SCAN+rVV10": 1.26, "optB88-vdW": 1.31, "RPBE": 1.46, "range": "0.20 eV, 15% of their mean size (0.05 eV without RPBE)", "signs": "agree"}, "in_rev-vdW-DF2": {"bonded": "C to 1 Ir (×3); O to 1 Ir", "bonded_on_the_clean_face": "C to 1 Ir (×3); O to 1 Ir", "bonds_to_the_slab_Å": {"C8–Ir(s)": [2.28], "C20–Ir(s)": [2.15], "O21–Ir(s)": [2.08], "C22–Ir(s)": [2.18]}, "own_bonds_Å": {"C2–C6": 1.5, "Ir1–O7": 2.02, "C6–O7": 1.27, "C6–C8": 1.45, "C8–C10": 1.45, "C10–C11": 1.5, "Ir1–O15": 2.01, "C10–O15": 1.27, "C16–C20": 1.5, "Ir1–O21": 2.04, "C20–O21": 1.41, "C20–C22": 1.45, "C22–C24": 1.45, "C24–C25": 1.5, "Ir1–O29": 2.02, "C24–O29": 1.27, "C30–C34": 1.5, "Ir1–O35": 2.01, "C34–O35": 1.29, "C34–C36": 1.4, "C36–C38": 1.4, "C38–C39": 1.5, "Ir1–O43": 2.01, "C38–O43": 1.29}, "bader_charge_e": 0.09, "bader_charges_e": {"Ir1": 1.57, "C2": 0.01, "C6": 0.77, "O7": -1.06, "C8": -0.13, "C10": 0.78, "C11": 0.01, "O15": -1.05, "C16": 0.03, "C20": 0.41, "O21": -0.98, "C22": -0.12, "C24": 0.79, "C25": 0.01, "O29": -1.04, "C30": 0.02, "C34": 0.72, "O35": -1.06, "C36": -0.05, "C38": 0.73, "C39": 0.03, "O43": -1.05}, "work_function_eV": {"the_layer_alone": 5.71, "with_it": 3.88}, "wavenumbers_cm-1": "15i 23 38 46 54 61 64 77 88 98 105 109 118 134 142 171 188 194 199 202 210 221 232 236 241 244 251 263 268 276 299 310 313 329 357 376 420 421 439 454 467 488 513 520 539 597 610 630 642 648 652 683 685 693 774 775 806 814 885 905 919 926 945 971 975 990 993 1003 1005 1005 1010 1015 1016 1019 1021 1092 1165 1190 1194 1221 1232 1265 1336 1337 1338 1346 1351 1352 1381 1390 1393 1397 1402 1405 1405 1412 1416 1422 1423 1426 1432 1434 1454 1468 1479 1506 1519 1528 2906 2913 2917 2940 2953 2954 2965 2969 2985 2992 2998 3002 3008 3012 3019 3030 3035 3045 3054 3055 3112", "to_the_nearest_spectators_Å": ["H17–H(l) 2.75", "C10–H(l) 2.82", "H9–H(l) 2.95"], "structure_Å": "Ir1 0.00 0.00 3.55; C2 -1.92 -3.54 2.33; H3 -1.63 -4.44 1.76; H4 -2.13 -3.85 3.37; H5 -2.84 -3.12 1.90; C6 -0.83 -2.52 2.39; O7 -1.21 -1.33 2.64; C8 0.56 -2.94 2.28; H9 0.67 -4.04 2.25; C10 1.67 -2.30 2.93; C11 3.01 -2.98 2.94; H12 3.01 -3.89 2.33; H13 3.78 -2.29 2.55; H14 3.29 -3.21 3.98; O15 1.61 -1.20 3.58; C16 2.21 2.85 2.12; H17 2.22 3.93 1.92; H18 2.96 2.37 1.48; H19 2.47 2.66 3.17; C20 0.85 2.27 1.85; O21 0.84 0.86 1.91; C22 -0.36 2.97 2.23; H23 -0.26 4.04 2.45; C24 -1.54 2.39 2.84; C25 -2.83 3.16 2.84; H26 -3.37 3.00 3.78; H27 -3.46 2.78 2.02; H28 -2.66 4.22 2.65; O29 -1.58 1.26 3.43; C30 1.93 2.48 6.44; H31 1.86 2.54 7.53; H32 2.98 2.29 6.15; H33 1.65 3.46 6.01; C34 1.05 1.40 5.87; O35 1.07 1.35 4.59; C36 0.31 0.58 6.73; H37 0.41 0.78 7.79; C38 -0.54 -0.48 6.37; C39 -1.26 -1.26 7.43; H40 -2.34 -1.18 7.28; H41 -1.00 -2.33 7.35; H42 -1.01 -0.91 8.44; O43 -0.79 -0.88 5.17; Ir(s) 0.85 -2.53 0.06; Ir(s) -0.18 2.86 0.05; Ir(s) 0.35 0.20 0.00; H(l) 0.97 5.74 0.27; H(l) 2.59 -2.11 0.28; H(l) 1.99 -6.43 1.12"}, "run_times": ["a search for a fragment's layers with the learned potential PET-MAD (163 atoms): 3,599 s on 16 vCPUs (AMD EPYC).", "anneals by molecular dynamics, and relaxations with a learned potential, and not DFT (130 atoms): 64 s on one shared H100.", "relaxations with a learned potential, and not DFT, 2 runs (130 to 173 atoms): 1 to 3 s each on one shared H100.", "rev-vdW-DF2 relaxation of a slab in our DFT code, 9 runs (130 to 173 atoms): 131 to 1,945 s each on 16 vCPUs (AMD EPYC).", "rev-vdW-DF2 single point on a slab in our DFT code, with a search for lower electronic states, 4 runs (130 to 173 atoms): 92 to 1,495 s each on 16 vCPUs (AMD EPYC, Intel Xeon).", "a search for a fragment's poses with the learned potential PET-MAD (163 atoms): 3,095 s on 16 vCPUs (AMD EPYC).", "a search for a fragment's poses among spectators with the learned potential PET-MAD (173 atoms): 1,649 s on 16 vCPUs (AMD EPYC).", "r²SCAN+rVV10 single point on a slab in our DFT code, with a search for lower electronic states, 2 runs (130 to 173 atoms): 261 to 333 s each on 16 vCPUs (AMD EPYC).", "optB88-vdW single point on a slab in our DFT code, with a search for lower electronic states, 2 runs (130 to 173 atoms): 151 to 174 s each on 16 vCPUs (AMD EPYC).", "RPBE single point on a slab in our DFT code, with a search for lower electronic states, 2 runs (130 to 173 atoms): 80 to 85 s each on 16 vCPUs (AMD EPYC).", "rev-vdW-DF2 force constants of an adsorbate by finite differences in our DFT code, 8 runs (173 atoms): 1,582 to 5,014 s each on 16 vCPUs (AMD EPYC, Intel Xeon)."]}